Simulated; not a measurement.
{"formula": "Fe4NiPd3", "space_group": "C2/m", "property": "relaxed structure and formation energy", "method": {"name": "r²SCAN", "program": "dft", "known_error": "On magnetic metals in our tests, it missed measured formation enthalpies by 0.08 eV per atom and volumes by 2% on average. Its competing phases and elements may have used any of our builds. Put on one zero, their energies agreed within 0.13 meV per atom in nine of ten, but about one magnetic run in fifty ended in another state."}, "notes": ["A learned potential took the relaxation's first steps, and DFT finished it. No distortion of lower symmetry was looked for, except any that an order of spins or orbitals brings, so the crystal may be unstable against one.", "The hull is built from a list of measured and predicted phases of these elements, in the same method. Most of those were relaxed by a learned potential and then loosely by DFT, which in a few left the potential's cell as it was.", "In our tests the cohesive energies of 22 transition metals missed by 0.4 eV per atom on average, and a compound carries its elements' errors in proportion.", "The states at the Fermi level are averaged over about 0.1 eV.", "A label such as Fe1 counts that element's sites, in the structure's order.", "The formation energy is relative to ferromagnetic bcc Fe, ferromagnetic fcc Ni and fcc Pd (ferromagnetic in r²SCAN, unlike the real metal; the moments lower that metal by about 10 meV per Pd atom).", "Our list of phases has no other structure of this formula, so none was compared.", "r²SCAN puts the magnetic metals Cr, Fe and Co too low in energy beside many of their compounds, so one that has been made can seem unstable, most of all where that element is among its competing phases. In our tests, the formation energies of CoSb, Co₂P, Zr₂Co, HfCo₂, FeGe, FeSi and Cr₃Si lay about 0.1 to 0.2 eV per atom above measured ones, but those of Pt's alloys with Cr or Fe (CrPt₃, FePt, FePt₃ and Fe₃Pt) lay about as far below.", "r²SCAN can give a metal moments that are too large, or that the real one lacks, and can choose the wrong order."], "values": {"formation_energy_eV_per_atom": -0.042, "energy_above_hull_meV_per_atom": 80, "cohesive_energy_eV_per_atom": 4.49, "band_gap_eV": 0.0, "states_at_fermi_level_per_eV_per_atom": 0.67, "unenhanced_sommerfeld_coefficient_mJ_per_K2_per_mol_of_atoms": 1.57, "density_g_per_cm3": 9.51, "volume_Å3_per_atom": 13.12, "magnetic_order": "ferromagnetic", "kind_of_order_is_decided_in_this_method": true, "net_moment_μB_per_formula_unit": 13.83, "dimensions_of_bonding": 3, "is_polar": false, "nearest_neighbours_Å": {"Fe–Fe": 2.51, "Fe–Pd": 2.56, "Fe–Ni": 2.58}, "neighbours": {"Fe1": "8 Fe at 2.51 to 2.75 Å and 4 Pd (2 at 2.56, 1 at 2.89 and 1 at 2.94 Å)", "Fe2": "4 Fe (2 at 2.51 and 2 at 2.75 Å), 2 Ni at 2.58 Å and 5 Pd (2 at 2.59, 1 at 2.60 and 2 at 2.63 Å)", "Ni": "4 Fe at 2.58 Å, 6 Pd (4 at 2.60 and 2 at 2.75 Å) and 2 Ni at 2.75 Å [cuboctahedron]", "Pd1": "2 Fe at 2.60 Å, 4 Ni at 2.60 Å and 6 Pd (2 at 2.75 and 4 at 2.76 Å) [cuboctahedron]", "Pd2": "8 Fe at 2.56 to 2.94 Å, 4 Pd (2 at 2.75 and 2 at 2.76 Å) and 1 Ni at 2.75 Å"}, "lowest_mixture_of_other_formulas": [{"formula": "FePd2", "space_group": "I4/mmm", "share_of_atoms": 0.562, "formation_energy_eV_per_atom": -0.161, "structure_is_from": "Alexandria"}, {"formula": "Fe8Ni", "space_group": "I4/mmm", "share_of_atoms": 0.241, "formation_energy_eV_per_atom": -0.044, "structure_is_from": "Alexandria"}, {"formula": "FeNi", "space_group": "P4/mmm", "share_of_atoms": 0.196, "formation_energy_eV_per_atom": -0.105, "structure_is_from": "the Materials Project"}], "energy_above_that_mixture_meV_per_atom": 80}, "structure": {"cell": {"a": 17.353, "b": 2.747, "c": 4.421, "beta": 94.98}, "sites": [["Fe", "4i", 0.2425, 0, 0.2457], ["Fe", "4i", 0.3792, 0, 0.8097], ["Ni", "2a", 0, 0, 0], ["Pd", "2d", 0, 0.5, 0.5], ["Pd", "4i", 0.1324, 0, 0.7005]], "relaxed_in": "r²SCAN", "before_relaxation": {"source": "a calculated one from the Alexandria database", "space_group": "C2/m", "cell": {"a": 17.445, "b": 2.762, "c": 4.454, "beta": 94.52}, "sites": [["Fe", "4i", 0.241, 0, 0.2432], ["Fe", "4i", 0.38, 0, 0.8186], ["Ni", "2a", 0, 0, 0], ["Pd", "2d", 0, 0.5, 0.5], ["Pd", "4i", 0.1339, 0, 0.6921]]}}, "run_times": {"relaxation_and_ground_state": ["The learned potential PET-OMat, first guess at the structure, which DFT may not use (8 atoms): 11 s on 4 vCPUs (AMD EPYC).", "r²SCAN single point, 7 runs (8 atoms): from 13 s (80 k-points, spin-polarised) to 39 s (320 k-points, spin-polarised, light settings) on 4 vCPUs (AMD EPYC), summing to 3.1 min.", "r²SCAN single point, 25 runs (spin-polarised): from 9 s (8 atoms, 400 k-points, light settings) to 56 s (16 atoms, 432 k-points) on 16 vCPUs (AMD EPYC), summing to 10 min.", "r²SCAN relaxation, 3 runs (spin-polarised): from 17 s (8 atoms, 405 k-points, 5 steps) to 2.3 min (16 atoms, 196 k-points, 14 steps) on 16 vCPUs (AMD EPYC), summing to 3.8 min.", "r²SCAN single point with band energies, 2 runs (8 atoms, 900 k-points, bands at 295 k-points, spin-polarised): 28 to 33 s each on 16 vCPUs (AMD EPYC).", "Together these used 4.2 vCPU-hours."]}}